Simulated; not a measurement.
{"formula": "Sr3Au3Ga8", "space_group": "C2/m", "property": "relaxed structure and formation energy", "method": {"name": "r²SCAN", "program": "our DFT code", "known_error": "On alloys and other crystals with few anions or none in our tests, it missed measured formation enthalpies by 0.05 eV per atom and volumes by 1.5% on average. Its competing phases and elements may have used any of our builds. Put on one zero, their energies agreed within 0.13 meV per atom in nine of ten, but about one magnetic run in fifty ended in another state."}, "notes": ["A learned potential took the relaxation's first steps, and DFT finished it. No distortion of lower symmetry was looked for, except any that an order of spins or orbitals brings, so the crystal may be unstable against one.", "The values with spin–orbit coupling rest on a further run, with no atom moved. All the others leave it out. In our tests on six compounds, our DFT code and VASP differed by 0.01 eV per atom on average in the coupling's effect on the formation energy.", "The hull is built from a list of measured and predicted phases of these elements, in the same method. Most of those were relaxed by a learned potential and then loosely by DFT, which in a few left the potential's cell as it was.", "In our tests the cohesive energies of 22 transition metals missed by 0.4 eV per atom on average, and a compound carries its elements' errors in proportion.", "The states at the Fermi level are averaged over about 0.1 eV.", "A label such as Sr1 counts that element's sites, in the structure's order.", "The formation energy is relative to fcc Sr (ferromagnetic in r²SCAN, unlike the real metal; the moments lower that metal by about 8 meV per Sr atom), fcc Au and α-Ga.", "Our list of phases has no other structure of this formula, so none was compared."], "values": {"formation_energy_eV_per_atom": -0.513, "energy_above_hull_meV_per_atom": 94, "cohesive_energy_eV_per_atom": 3.25, "band_gap_eV": 0.0, "states_at_fermi_level_per_eV_per_atom": 0.31, "unenhanced_sommerfeld_coefficient_mJ_per_K2_per_mol_of_atoms": 0.72, "density_g_per_cm3": 8.06, "volume_Å3_per_atom": 20.78, "magnetic_order": "none", "formation_energy_with_spin_orbit_eV_per_atom": -0.524, "band_gap_with_spin_orbit_eV": 0.0, "states_at_fermi_level_with_spin_orbit_per_eV_per_atom": 0.31, "dimensions_of_bonding": 3, "is_polar": false, "nearest_neighbours_Å": {"Au–Ga": 2.62, "Ga–Ga": 2.68, "Sr–Ga": 3.17, "Sr–Au": 3.28}, "neighbours": {"Sr1": "4 Au at 3.31 Å and 12 Ga at 3.31 to 3.75 Å", "Sr2": "10 Ga at 3.17 to 3.42 Å and 5 Au (2 at 3.28, 2 at 3.49 and 1 at 3.54 Å)", "Au1": "8 Ga (2 at 2.84, 2 at 2.91 and 4 at 2.93 Å) and 4 Sr at 3.49 Å [cuboctahedron]", "Au2": "5 Ga at 2.62 to 2.78 Å and 5 Sr (2 at 3.28, 2 at 3.31 and 1 at 3.54 Å)", "Ga1": "4 Au (2 at 2.62, 1 at 2.78 and 1 at 2.91 Å), 2 Ga at 3.00 Å and 4 Sr (2 at 3.19, 1 at 3.31 and 1 at 3.41 Å)", "Ga2": "5 Ga (2 at 2.68, 1 at 2.72 and 2 at 2.94 Å), 1 Au at 2.84 Å and 4 Sr (2 at 3.21, 1 at 3.37 and 1 at 3.42 Å)", "Ga3": "4 Ga (2 at 2.68, 1 at 2.69 and 1 at 2.72 Å), 1 Au at 2.68 Å and 4 Sr (2 at 3.17 and 2 at 3.38 Å)", "Ga4": "3 Au (1 at 2.64 and 2 at 2.93 Å), 5 Ga (1 at 2.69, 2 at 2.94 and 2 at 3.00 Å) and 4 Sr (1 at 3.26, 1 at 3.27 and 2 at 3.75 Å)"}, "shortest_distances_of_other_pairs_Å": {"Sr–Sr": 3.96}, "lowest_mixture_of_other_formulas": [{"formula": "SrAuGa3", "space_group": "Cmcm", "share_of_atoms": 0.893, "formation_energy_eV_per_atom": -0.593, "structure_is_by_analogy": true}, {"formula": "SrAuGa", "space_group": "Imm2", "share_of_atoms": 0.107, "formation_energy_eV_per_atom": -0.726, "structure_is_from": "OQMD"}], "energy_above_that_mixture_meV_per_atom": 94}, "structure": {"cell": {"a": 16.354, "b": 4.497, "c": 9.762, "beta": 125.86}, "sites": [["Sr", "2a", 0, 0, 0], ["Sr", "4i", 0.2987, 0, 0.2971], ["Au", "2c", 0, 0, 0.5], ["Au", "4i", 0.3475, 0, 0.9883], ["Ga", "4i", 0.1454, 0, 0.8666], ["Ga", "4i", 0.1443, 0, 0.426], ["Ga", "4i", 0.339, 0, 0.7053], ["Ga", "4i", 0.4979, 0, 0.6902]], "relaxed_in": "r²SCAN", "before_relaxation": {"source": "a calculated one from the Alexandria database", "space_group": "C2/m", "cell": {"a": 16.473, "b": 4.573, "c": 9.937, "beta": 126.37}, "sites": [["Sr", "2a", 0, 0, 0], ["Sr", "4i", 0.2994, 0, 0.2972], ["Au", "2c", 0, 0, 0.5], ["Au", "4i", 0.3457, 0, 0.9848], ["Ga", "4i", 0.1414, 0, 0.8617], ["Ga", "4i", 0.1418, 0, 0.422], ["Ga", "4i", 0.338, 0, 0.7043], ["Ga", "4i", 0.4985, 0, 0.6904]]}}, "notes_on_the_results": {"notes": ["No moments survive from a start with parallel spins."]}, "run_times": {"relaxation_and_ground_state": ["The learned potential PET-MAD, first guess at the structure, which DFT may not use (14 atoms): 10 s on 4 vCPUs (Intel Xeon).", "Our DFT code, r²SCAN single point, 2 runs (14 atoms): 21 s (40 k-points, spin-polarised) and 62 s (135 k-points, light settings) on 4 vCPUs (Intel Xeon).", "Our DFT code, r²SCAN single point, 2 runs (14 atoms): 7 s (135 k-points, spin-polarised, light settings) and 20 s (324 k-points) on 16 vCPUs.", "Our DFT code, r²SCAN relaxation, 2 runs (14 atoms): 19 s (324 k-points, 4 steps) and 28 s (135 k-points, 5 steps) on 16 vCPUs.", "Our DFT code, r²SCAN single point with band energies (14 atoms, 160 k-points, bands at 218 k-points): 36 s on 16 vCPUs (Intel Xeon).", "Our DFT code, r²SCAN single point with density of states (14 atoms, 81 k-points, 648-point k-mesh for the density of states): 35 s on 16 vCPUs (Intel Xeon).", "Our DFT code, r²SCAN+SOC single point with density of states (14 atoms, 81 k-points, 648-point k-mesh for the density of states): 1.9 min on 16 vCPUs (Intel Xeon).", "Together these used 75 vCPU-minutes."]}}